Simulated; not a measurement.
{"material": "amorphous Nb₀.₆Hf₀.₄O₂.₃ on GaN", "family": "amorphous insulators on GaN and silicon carbide", "design": {"channel": "GaN", "host": "Nb", "guest": "Hf", "share": 0.4, "nitrogen": 0}, "what": "one cell of amorphous Nb₀.₆Hf₀.₄O₂.₃", "formula": "Hf12Nb18O69", "method": "Quenched from the melt with the learned potential PET-MAD, which also gave the vibrations, and relaxed with its cell in r²SCAN (our DFT code). The gap with vibrations is from one snapshot, so its difference from the gap at rest is noisy. A gap is at Γ. It passes over one filled level for every 20 anions, and up to as many empty ones that are spread over fewer than ten atoms. The number of empty levels that are passed over is 2 in r²SCAN, 2 in HSE06, and in dielectric-dependent PBE0 2 at rest and 1 in the snapshot. So those four gaps may not all end on the same level. With 1 empty level passed over in each, and the same filled ones, the gaps would be 3.83, 4.92, 5.76 and 5.05 eV. Our DFT code is version 0.2.0, and VASP is version 6.6.1, in our patched build r10. PET-MAD gives forces in two ways, as the gradient of its energy and by a quicker direct prediction, which needn't agree with it. This cell was quenched with the gradient, and the glasses in the method's own check against measurements with the direct forces. The optical permittivity is from r²SCAN in VASP.", "check_against_measurements": {"summary": "Barriers for holes were compared with 18 photoemission values from three groups, mostly of simple oxides on GaN. A change of insulator within one group's values was 0.63 eV off, against 1.03 eV for predicting no change, but among the metal oxides alone it was hardly better than predicting no change. Barriers for electrons failed the same check (1.6 eV off, no better than no change), and oxynitrides, the interface's own dipole and the other properties are unchecked.", "properties": {"barrier for holes": {"bar": "missed, with an error in a change of 0.63 eV, where 0.5 was allowed and predicting no change gives 1.03", "least_change_taken_as_resolved": "0.65 eV"}}, "failed": {"barrier for electrons": "an error in a change of 1.63 eV, against a bar of 0.50 and 1.60 for predicting no change"}}, "known_limit": "Against 12 measured cases on GaN and SiC, ten of this method's conduction edges were within about 0.8 eV, as often high as low. MgO's was about 3 eV too low, and that of an oxide of Al and Ti 1.5 eV too high. So a change in the barrier for electrons between insulators was no better than predicting none.", "caveats": ["By our own rule, a cell is partly crystallised if its cations' strongest Bragg peak is over half a perfect crystal's. Glassy ones have 0.15 to 0.4 of it, and some lie between.", "The hybrid's gaps of these glasses can miss those of real films by about 2 eV either way. Silica's is 9.9 eV against a measured 8.9 (Afanas'ev and Stesmans, 2000), and MgO's barriers on GaN are 2.3 eV for holes and 0.1 for electrons, against a measured 1.2 and 2.8 (Supardan and colleagues, 2019)."], "quench_ps": 13.8, "partly_crystallised": false, "density_g_cm3": 5.41, "optical_permittivity_zz": 3.882, "gap_ev": {"r2scan": 3.948, "hse06": 5.045, "dielectric_dependent_pbe0": 5.889, "dielectric_dependent_pbe0_with_vibrations": 5.051}, "cations": {"Hf": {"anions_around": 5.75, "median_bond_angstrom": 2.093}, "Nb": {"anions_around": 5.167, "median_bond_angstrom": 1.922}}, "largest_force_left_ev_angstrom": 0.031, "structure_from_learned_potential": {"lattice_angstrom": [[11.518, 0.0, 0.0], [0.0, 11.518, 0.0], [0.0, 0.0, 11.518]], "sites_fractional": [["Hf", 0.0795, 0.8804, 0.569], ["O", 0.6491, 0.4321, 0.0375], ["O", 0.4087, 0.3613, 0.643], ["O", 0.0882, 0.031, 0.6496], ["Hf", 0.647, 0.1054, 0.8727], ["Nb", 0.3135, 0.4114, 0.2576], ["Nb", 0.3912, 0.2049, 0.695], ["Nb", 0.9581, 0.4543, 0.0726], ["O", 0.4482, 0.7813, 0.729], ["O", 0.4281, 0.7842, 0.4833], ["O", 0.2656, 0.2664, 0.1913], ["Nb", 0.9303, 0.4882, 0.6082], ["O", 0.2159, 0.4554, 0.7956], ["O", 0.5629, 0.0151, 0.4288], ["O", 0.7578, 0.8139, 0.8013], ["Nb", 0.9282, 0.3248, 0.327], ["Nb", 0.3558, 0.7285, 0.3179], ["O", 0.3494, 0.7426, 0.1572], ["Hf", 0.6716, 0.2981, 0.1512], ["O", 0.109, 0.4644, 0.5789], ["O", 0.004, 0.2574, 0.7262], ["O", 0.2923, 0.1138, 0.7981], ["O", 0.6738, 0.9449, 0.9666], ["O", 0.4134, 0.1055, 0.5797], ["O", 0.7809, 0.0381, 0.5545], ["Hf", 0.3899, 0.979, 0.4559], ["O", 0.3161, 0.3074, 0.9529], ["O", 0.5423, 0.2189, 0.7643], ["Nb", 0.9106, 0.2139, 0.849], ["Hf", 0.6557, 0.3365, 0.6688], ["Hf", 0.1808, 0.1176, 0.2518], ["O", 0.8361, 0.2205, 0.3951], ["O", 0.668, 0.6114, 0.3793], ["O", 0.3086, 0.0594, 0.1207], ["Hf", 0.4066, 0.9065, 0.1164], ["Hf", 0.7922, 0.6985, 0.4477], ["O", 0.1594, 0.7497, 0.6833], ["Nb", 0.0788, 0.6855, 0.8178], ["O", 0.2216, 0.2607, 0.6529], ["O", 0.6192, 0.6841, 0.9329], ["Nb", 0.1367, 0.1447, 0.7482], ["O", 0.3746, 0.8971, 0.3017], ["O", 0.8439, 0.046, 0.8516], ["O", 0.1897, 0.6409, 0.9205], ["O", 0.6614, 0.1525, 0.2594], ["O", 0.9989, 0.8079, 0.8852], ["Nb", 0.3854, 0.2006, 0.05], ["O", 0.7507, 0.2322, 0.7985], ["O", 0.9819, 0.662, 0.4494], ["O", 0.3497, 0.4908, 0.125], ["O", 0.0551, 0.1237, 0.8883], ["O", 0.7126, 0.1588, 0.0381], ["Nb", 0.0675, 0.6251, 0.3199], ["O", 0.8574, 0.9158, 0.0994], ["O", 0.4288, 0.5264, 0.905], ["Nb", 0.5865, 0.5268, 0.9215], ["Hf", 0.2694, 0.4828, 0.9667], ["O", 0.0453, 0.746, 0.2234], ["O", 0.1157, 0.4424, 0.0456], ["O", 0.422, 0.3801, 0.3732], ["O", 0.2673, 0.0794, 0.3881], ["O", 0.0632, 0.241, 0.3049], ["O", 0.3252, 0.5886, 0.6084], ["O", 0.8507, 0.3365, 0.1746], ["O", 0.6988, 0.8102, 0.5456], ["O", 0.824, 0.6027, 0.5929], ["Nb", 0.9424, 0.9039, 0.2666], ["O", 0.9175, 0.3282, 0.9571], ["Hf", 0.5719, 0.8337, 0.8569], ["Hf", 0.7089, 0.0143, 0.1479], ["O", 0.9919, 0.5662, 0.7549], ["Nb", 0.251, 0.4388, 0.6465], ["O", 0.9297, 0.4322, 0.4492], ["Nb", 0.6915, 0.1135, 0.4288], ["O", 0.5627, 0.9352, 0.1706], ["O", 0.8389, 0.7797, 0.3072], ["O", 0.9211, 0.8573, 0.639], ["Nb", 0.5657, 0.4817, 0.3954], ["O", 0.638, 0.2246, 0.5278], ["O", 0.2637, 0.8973, 0.5642], ["Nb", 0.3412, 0.7504, 0.6185], ["O", 0.1911, 0.4936, 0.3178], ["O", 0.6027, 0.4533, 0.5458], ["O", 0.6522, 0.3902, 0.2992], ["O", 0.4906, 0.1163, 0.9628], ["O", 0.978, 0.5032, 0.2389], ["O", 0.4408, 0.5926, 0.3352], ["O", 0.8154, 0.0049, 0.298], ["Hf", 0.8515, 0.8922, 0.9268], ["O", 0.0215, 0.9114, 0.4138], ["O", 0.9099, 0.5795, 0.0047], ["Nb", 0.7638, 0.9074, 0.6509], ["O", 0.4403, 0.8714, 0.9543], ["O", 0.2126, 0.7077, 0.3867], ["O", 0.6235, 0.9778, 0.7456], ["O", 0.065, 0.0014, 0.2028], ["O", 0.4927, 0.2787, 0.1362], ["O", 0.6375, 0.4667, 0.7845], ["O", 0.8264, 0.378, 0.653]]}, "structure_after_r2scan": {"lattice_angstrom": [[11.053, 0.255, -0.21], [0.255, 11.765, -0.128], [-0.21, -0.128, 11.62]], "sites_fractional": [["Hf", 0.0831, 0.8912, 0.5755], ["O", 0.6402, 0.4335, 0.063], ["O", 0.4318, 0.3507, 0.6332], ["O", 0.0925, 0.0496, 0.6308], ["Hf", 0.6499, 0.1083, 0.8783], ["Nb", 0.3123, 0.4124, 0.2596], ["Nb", 0.4014, 0.1952, 0.6821], ["Nb", 0.9357, 0.45, 0.0649], ["O", 0.4591, 0.7775, 0.7185], ["O", 0.4376, 0.7715, 0.4676], ["O", 0.2522, 0.2737, 0.194], ["Nb", 0.9298, 0.4857, 0.6123], ["O", 0.251, 0.4616, 0.7823], ["O", 0.5669, 0.0098, 0.4191], ["O", 0.7597, 0.816, 0.8066], ["Nb", 0.9107, 0.3201, 0.3387], ["Nb", 0.3675, 0.7221, 0.3002], ["O", 0.3688, 0.7411, 0.1424], ["Hf", 0.6644, 0.2955, 0.1592], ["O", 0.1107, 0.4576, 0.5812], ["O", 0.0106, 0.2693, 0.7449], ["O", 0.307, 0.1185, 0.7908], ["O", 0.6706, 0.9505, 0.9695], ["O", 0.4248, 0.0792, 0.5841], ["O", 0.7796, 0.0302, 0.5586], ["Hf", 0.3944, 0.9704, 0.4462], ["O", 0.2904, 0.309, 0.957], ["O", 0.5437, 0.219, 0.7731], ["Nb", 0.9198, 0.2043, 0.8587], ["Hf", 0.6451, 0.3412, 0.6734], ["Hf", 0.1772, 0.1259, 0.2556], ["O", 0.8397, 0.2109, 0.4127], ["O", 0.6658, 0.6081, 0.3743], ["O", 0.2999, 0.0686, 0.1195], ["Hf", 0.3969, 0.9093, 0.1114], ["Hf", 0.7875, 0.7007, 0.4445], ["O", 0.1705, 0.7545, 0.6745], ["Nb", 0.0885, 0.6939, 0.8056], ["O", 0.2322, 0.2635, 0.645], ["O", 0.6149, 0.6918, 0.9371], ["Nb", 0.1445, 0.1532, 0.7389], ["O", 0.3623, 0.8924, 0.2926], ["O", 0.8484, 0.0453, 0.8669], ["O", 0.2065, 0.6468, 0.9066], ["O", 0.6499, 0.1542, 0.2633], ["O", 0.0062, 0.8024, 0.8949], ["Nb", 0.3721, 0.2072, 0.0539], ["O", 0.7579, 0.2302, 0.7998], ["O", 0.98, 0.6572, 0.4346], ["O", 0.319, 0.4978, 0.1296], ["O", 0.0715, 0.1063, 0.8727], ["O", 0.7134, 0.1611, 0.0468], ["Nb", 0.0608, 0.6242, 0.3054], ["O", 0.8576, 0.9145, 0.106], ["O", 0.4417, 0.5227, 0.9338], ["Nb", 0.6066, 0.5315, 0.9396], ["Hf", 0.2668, 0.4866, 0.9631], ["O", 0.0294, 0.7517, 0.2159], ["O", 0.0875, 0.475, 0.0125], ["O", 0.4311, 0.3765, 0.3758], ["O", 0.2762, 0.0868, 0.3877], ["O", 0.06, 0.2484, 0.3187], ["O", 0.3337, 0.5853, 0.59], ["O", 0.8513, 0.3336, 0.1795], ["O", 0.6957, 0.8097, 0.5527], ["O", 0.8315, 0.6097, 0.5919], ["Nb", 0.9438, 0.9004, 0.2697], ["O", 0.9348, 0.2974, 0.9826], ["Hf", 0.5687, 0.8367, 0.8597], ["Hf", 0.7037, 0.0183, 0.1518], ["O", 0.0019, 0.5721, 0.7556], ["Nb", 0.2695, 0.4392, 0.6336], ["O", 0.9171, 0.4381, 0.4478], ["Nb", 0.6917, 0.1121, 0.4318], ["O", 0.5568, 0.9378, 0.168], ["O", 0.8222, 0.7955, 0.3182], ["O", 0.9306, 0.8614, 0.6569], ["Nb", 0.5748, 0.4762, 0.3981], ["O", 0.6321, 0.2204, 0.5341], ["O", 0.2703, 0.8907, 0.5523], ["Nb", 0.352, 0.7442, 0.6029], ["O", 0.1823, 0.4848, 0.3274], ["O", 0.607, 0.4627, 0.551], ["O", 0.6775, 0.3779, 0.3179], ["O", 0.4884, 0.1295, 0.9706], ["O", 0.963, 0.5212, 0.2176], ["O", 0.4408, 0.5754, 0.3198], ["O", 0.8128, 0.0095, 0.302], ["Hf", 0.8546, 0.8924, 0.9341], ["O", 0.025, 0.8991, 0.4193], ["O", 0.829, 0.5348, 0.9848], ["Nb", 0.761, 0.9077, 0.657], ["O", 0.4287, 0.8842, 0.9478], ["O", 0.2177, 0.7002, 0.3522], ["O", 0.6226, 0.9827, 0.7498], ["O", 0.0615, 0.007, 0.2196], ["O", 0.4764, 0.293, 0.1446], ["O", 0.636, 0.4587, 0.8012], ["O", 0.8217, 0.3837, 0.6543]]}, "run_times": ["r²SCAN and HSE06 on the channel's crystal in our DFT code (4 atoms): 11 s on 16 vCPUs (Intel Xeon).", "melt and quench of the insulator on the channel with PET-MAD, 10 runs (276 atoms): 835 to 1,958 s each on 16 vCPUs (AMD EPYC, Intel Xeon).", "r²SCAN relaxation of the stack in our DFT code, 10 runs (366 atoms): 348 to 1,530 s each on 16 vCPUs (AMD EPYC, Intel Xeon).", "melt, quench and vibrations of the glass with PET-MAD, on its energy's gradient, 6 runs (99 atoms): 2,327 to 3,731 s each on 4 vCPUs (AMD EPYC, Intel Xeon).", "r²SCAN relaxation of the glass in our DFT code, 6 runs (99 atoms): 388 to 841 s each on 16 vCPUs (AMD EPYC, Intel Xeon).", "levels of the glass in our DFT code, once with HSE06 and twice with dielectric-dependent PBE0, 6 runs (99 atoms): 376 to 937 s each on 16 vCPUs (AMD EPYC, Intel Xeon)."]}